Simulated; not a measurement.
{"formula": "LiTa3O8", "space_group": "C2/c", "property": "point defect", "of": {"defect": "Ta on Li's site"}, "method": {"name": "r²SCAN supercell at one k-point, searched from several starting structures in PBEsol, corrected for its size, and set against HSE06's band edges, with the energies of the states that are stable or nearly so from a larger supercell of 192 atoms", "program": "VASP 6.6.1, with our DFT code for the band edges and the permittivity, and pydefect 0.10.1 for the correction", "known_error": "This sort of defect wasn't checked systematically, but donors' levels deeper than 0.1 eV were 0.4 eV from measured ones on average, and anion vacancies' 0.6 eV; formation energies were 0.5 eV off for Schottky and Frenkel pairs, nearly all in halides, and a like calculation of neutral oxygen vacancies was 0.8 eV off; those tests had no larger supercell."}, "notes": ["Charges from +4 to +2 were calculated, in a supercell of 96 atoms whose images lie 10.1 Å apart. There, at one mean-value k-point, away from Γ, VASP relaxed 16 defect structures with PBEsol, and then, with r²SCAN, the best at each charge that the defect held. A relaxation stops, often at its first step in the second functional, once it is predicted to gain under 4 meV more in the first or 8 meV in the second, and that gain is counted. One that runs out of steps may have up to 50 meV left. The size correction (after Kumagai and Oba) uses a static permittivity of 24 to 30 by axis.", "Where Ta has a partly filled d or f shell, its levels are less sure, since r²SCAN misplaces such a shell.", "The remaining notes are on the crystal's structure and ground state.", "In a wide-gap oxide of Ti, V, Nb, Ta, Mo or W, the gap in r²SCAN is typically 0 to 15% below the measured edge of absorption, by our tests."], "caution": "Some of these results are doubtful; see the notes after them.", "values": {"host_band_gap_eV": 4.94, "stable_charges": [4, 3, 2, 1], "further_charges_may_be_stable": true, "transition_levels": [{"charges": "+4/+3", "above_valence_band_eV": 4.0, "below_conduction_band_eV": 0.94}, {"charges": "+3/+2", "above_valence_band_eV": 4.05, "below_conduction_band_eV": 0.89}, {"charges": "+2/+1", "above_valence_band_eV": null, "below_conduction_band_eV": null}], "formation_energy_with_fermi_level_at_valence_band_top_eV": {"+4": -14.94, "+3": -10.94, "+2": -6.89, "+1": null}, "formation_energy_with_fermi_level_in_mid_gap_eV": -5.06, "growth_for_these_energies": {"favours_the_defect": "most", "chemical_potentials_from_elements_at_0_K_eV": {"Ta": -0.39, "Li": -1.95}, "in_equilibrium_with": ["solid Ta₂O₅ (structure by analogy)", "solid LiTa₄O₈ (structure by analogy)"]}, "opposite_growth": {"chemical_potentials_from_elements_at_0_K_eV": {"Ta": -8.12, "Li": -3.31}, "in_equilibrium_with": ["O₂ gas at 1000 K and 1 bar", "solid LiTaO₃ from the Materials Project"], "adds_to_formation_energy_eV": 6.37}, "unpaired_electrons": {"+4": 0, "+3": 1, "+2": 0}, "capture_of_a_carrier": {"charge_before": 3, "captures": "hole", "zero_phonon_line_eV": 4.0, "relaxation_energy_eV": 0.63, "mean_phonon_energy_meV": 85, "huang_rhys_factor": 7.3, "classical_barrier_to_nonradiative_capture_eV": 4.54, "emission_peak_if_radiative_eV": 3.37, "emission_width_at_300_K_eV": 0.57}}, "structure": {"cell": {"a": 9.429, "b": 11.565, "c": 5.045, "beta": 90.95}, "sites": [["Li", "4e", 0, 0.1571, 0.25], ["Ta", "4e", 0, 0.6692, 0.25], ["Ta", "8f", 0.2406, 0.0868, 0.7463], ["O", "8f", 0.1167, 0.197, 0.6048], ["O", "8f", 0.1166, 0.3219, 0.0754], ["O", "8f", 0.1325, 0.4365, 0.5817], ["O", "8f", 0.1461, 0.0491, 0.0639]], "relaxed_in": "r²SCAN", "starting_structure": "a calculated one from the Materials Project"}, "ground_state": {"method": "r²SCAN", "program": "our DFT code", "energy_above_hull_meV_per_atom": 0, "magnetic_order": "none"}, "notes_on_the_results": {"notes": ["Aligned by the mean electrostatic potential, HSE06's valence-band top lies 0.70 eV below r²SCAN's, and its conduction-band bottom 0.33 eV above r²SCAN's, whose gap is 3.91 eV with the supercell's settings. These values leave out spin–orbit coupling, which narrows the ground state's gap by 0.03 eV. Unless it is said below, a deep level stays put while those edges move, so its depth changes by that edge's shift.", "With r²SCAN, VASP also relaxed the states that are stable or nearly so in a larger supercell, of 192 atoms whose images lie 13.7 Å apart, and corrected them likewise. That changed their energies by +0.27 eV at +4, +0.21 eV at +3 and +0.07 eV at +2. The results include those changes, while the structures, the relaxation that follows a capture and any other state's energy are the first cell's. Counting from the valence-band top, the first cell alone gave (+4/+3) at 4.06 eV; (+3/+2) at 4.19 eV; (+2/+1) not settled; (+1/0) not settled. A still larger cell might move (+3/+2) and the formation energy by up to as much again, either way.", "The level (+2/+1) isn't settled: at a charge of +1, its electron might trap itself in so polar a crystal, and no distortion that would trap it was calculated. It isn't known whether the defect can turn negative.", "At a charge of +4, it has 6 O at 1.96 to 2.09 Å, where Li had 6 O at 2.09 to 2.38 Å. At a charge of +3, with one unpaired electron and 51% of the atoms' spin on one Ta, it has 6 O at 1.99 to 2.11 Å, where Li had 6 O at 2.09 to 2.38 Å. At a charge of +2, it has 6 O at 1.98 to 2.18 Å, where Li had 6 O at 2.09 to 2.38 Å, and lies 0.3 Å off the site.", "At a charge of +3 the defect can capture a hole from the valence-band top, which frees 4.00 eV. The atoms then move, by 1.3 amu^½ Å in mass-weighted distance, and give 0.63 eV to phonons, so the emission peaks at 3.37 eV. Of that relaxation, 0.35 eV is the correction for the cell's size, mostly for the ions' polarisation beyond it. The motion and its forces are only those within the cell. By the forces that set off that motion, the phonons' mean energy is 85 meV, and so the Huang–Rhys factor is 7.3. That makes the band 0.55 eV wide at half its height in the cold, and 0.57 eV at 300 K. The two states' parabolas cross 4.5 eV up, which is the classical barrier to capture without light. Any error in HSE06's gap passes into these energies. Stiff modes rule the phonons' mean energy, so the Huang–Rhys factor is a lower bound. The hole is taken from its band's edge, though by this method it first traps itself in this crystal, by 0.77 eV, which would lower the zero-phonon line by as much. In our tests in GaN, this method's emission peaks were 0.15 to 0.9 eV too low.", "These further numbers aren't settled. With a calculated band mass of 1.3 free-electron masses, a hydrogen-like model would bind the electron at a charge of +1 by roughly 0.1 eV.", "Whether a charge more negative than +1 is stable isn't known, since that turns on an energy that this method can't give.", "These numbers aren't settled, and are only for information. With the Fermi level at the valence-band top, the formation energy came out at −2.05 eV or less at a charge of +1 and 2.87 eV or less at 0. A bound isn't a run's energy, but that of the next charge with a weakly bound carrier added.", "O₂ is taken as no richer than at 1000 K and 1 bar, and all else is at 0 K. With the Fermi level less than 3.73 eV above the valence-band top its energy is below zero, so it would form until it had pushed the Fermi level back.", "The charge +3 is stable by only 0.02 eV, which is within this method's error, so it may not be stable at all. Only the nearest neighbours are listed, so longer bonds may be left out. In such a compound of Ta, HSE06's gap may be too wide as well as too narrow, and the levels' depths err with it. The edges' error also passes into the formation energies of charged states, and of those with a shallow or localised carrier."]}, "run_times": {"this_property": ["Our DFT code, r²SCAN single point (24 atoms, 36 k-points): 7 s on 4 vCPUs (AMD EPYC 9R45).", "Our DFT code, HSE06 single point with band energies (24 atoms, 24 k-points, bands at 6 k-points): 64 s on 16 vCPUs (AMD EPYC).", "Our DFT code, r²SCAN single point with band energies (24 atoms, 90 k-points, bands at 4 k-points): 7 s on 16 vCPUs (AMD EPYC).", "Our DFT code, r²SCAN DFPT Γ-point phonons, permittivity and Born charges with their ground state (24 atoms, 36 k-points, further k-points of its own for the field's response): 52 s on 16 vCPUs (AMD EPYC).", "pydefect, finite-size charge corrections, 25 runs: 2 to 3 s each on 4 vCPUs, summing to 52 s.", "Its runs, timed or not, include those on the perfect crystal, and any on an element, but not those behind its hull of competing phases."]}}